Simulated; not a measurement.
{"formula": "Li2ZrO3", "space_group": "C2/c", "property": "spin–orbit splittings at the band edges", "method": {"name": "r²SCAN with spin–orbit coupling", "program": "dft", "known_error": "In our tests on 11 semiconductors with no atom heavier than tellurium, r²SCAN's split-off energies were typically 5% under the measured ones (in Carrier and Wei, arXiv:cond-mat/0403409), while its gaps are usually too narrow, and its spin splittings have had only one test against measurement (Sakano et al., arXiv:1205.3005)."}, "notes": ["The bands, and so the gap, were made self-consistent with spin–orbit coupling, with no atom moved.", "The crystal has an inversion, which with time reversal keeps every level twofold, so no band's spins are split.", "Coordinates of k are in the reciprocal axes of the conventional cell.", "The remaining notes are on the crystal's structure and ground state.", "The gap in r²SCAN is typically 20 to 30% too narrow, by our tests."], "values": {"r²SCAN_gap_without_the_coupling_eV": 4.47, "r²SCAN_gap_with_the_coupling_eV": 4.47, "valence_top_at": "Γ", "conduction_bottom_at": "zone-boundary point k = (0, 1, 0)", "valence_spin_splitting_meV": 0, "valence_spin_splitting_coefficient_α_eV_Å": 0, "conduction_spin_splitting_meV": 0, "conduction_spin_splitting_coefficient_α_eV_Å": 0}, "measured": ["Measured: smallest direct gap 5.5 eV (powder, UV-vis diffuse reflectance)."], "structure": {"cell": {"a": 5.371, "b": 9.034, "c": 5.397, "beta": 112.03}, "sites": [["Li", "4e", 0, 0.2413, 0.25], ["Li", "4e", 0, 0.925, 0.25], ["Zr", "4e", 0, 0.5913, 0.25], ["O", "4c", 0.25, 0.25, 0], ["O", "8f", 0.2309, 0.4243, 0.5127]], "relaxed_in": "r²SCAN", "starting_structure": "a calculated one from the Materials Project"}, "ground_state": {"method": "r²SCAN", "program": "dft", "energy_above_hull_meV_per_atom": 0, "magnetic_order": "none"}, "notes_on_the_results": {"notes": ["Without the coupling, neither edge is a threefold level that lies clear of the other bands, so no split-off energy is given."]}, "run_times": {"this_property": ["r²SCAN+SOC single point with band energies (12 atoms, 84 k-points, with a search for the band edges over many further k-points): 10 s on 16 vCPUs (AMD EPYC)."]}}